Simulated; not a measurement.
{"formula": "Mn4CuZnC2", "space_group": "P-6m2", "property": "magnetocrystalline anisotropy and orbital moments", "method": {"name": "r²SCAN with spin–orbit coupling, in the projected form, by second variation, summed by tetrahedra", "program": "dft", "known_error": "On 20 ferromagnetic metals in our tests, given their measured structures and orders, it had the measured easy direction for 16 and the anisotropy constant within a factor of two for 10, but another order can reverse its sign. r²SCAN has no unique form for spins that can tilt. On 60 random magnets with small cells, in the DFT code but with smearing, older PAW data and coarser k-meshes, the spin–orbit part in its multicollinear form, which we trust less, differed from the projected form's by a median of 21%, and had the other sign for 6. In the projected form, second variation came within 10% of self-consistent runs for 56 of the 58 of those that had both."}, "notes": ["The anisotropy field is 2K/M, the magnetic hardness is √(K/μ₀M²), and the bound on the energy product is for a coercivity as large as that field.", "The anisotropy is for 0 K, and includes the dipolar energy. We haven't tested the orbital moments against measurements.", "An element's sites are numbered as they come in the structure.", "The remaining notes are on the crystal's structure and ground state.", "r²SCAN can give a metal moments that are too large, or that the real one lacks, and can choose the wrong order."], "caution": "The crystal's structure or ground state is in some doubt; see the notes after the results.", "structure": {"cell": {"a": 2.846, "c": 12.687}, "sites": [["Mn", "2g", 0, 0, 0.3333], ["Mn", "2h", "1/3", "2/3", 0.161], ["Cu", "1a", 0, 0, 0], ["Zn", "1d", "1/3", "2/3", 0.5], ["C", "2i", "2/3", "1/3", 0.2487]], "relaxed_in": "r²SCAN", "starting_structure": "a calculated one from the Open Quantum Materials Database"}, "values": {"anisotropy_constant_MJ_per_m3": 1.11, "anisotropy_energy_meV_per_magnetic_atom": 0.15, "easy_axis": "c", "direction_is_clear_of_the_k_point_error": true, "anisotropy_field_T": 2.1, "magnetic_hardness_parameter": 0.87, "bound_on_the_energy_product_kJ_per_m3": 368, "spin_magnetisation_T": 1.36, "orbital_moments_μB": {"spins along c": {"Mn1": 0.014, "Mn2": 0.013, "Cu": 0.012, "Zn": -0.002}, "spins along a": {"Mn1": 0.012, "Mn2": 0.008, "Cu": 0.013, "Zn": -0.002}}}, "ground_state": {"method": "r²SCAN", "program": "dft", "energy_above_hull_meV_per_atom": 75, "magnetic_order": "ferromagnetic", "kind_of_order_is_decided_in_this_method": false}, "notes_on_the_results": {"notes": ["Spin–orbit coupling is added to the collinear state by second variation. In r²SCAN the spin moments within atomic spheres are Mn1 2.40, Mn2 2.63, Cu 0.12, Zn −0.10, C −0.27 μB.", "The easy axis is c. Spins at right angles to it, along a, cost 0.154 meV per magnetic atom more, so K = 1.11 MJ/m³, to within about 0.02 from the k-points and how they are summed.", "In meV per magnetic atom, the energy along a less that along c is made of +0.185 from spin–orbit coupling in second variation with smearing, +0.003 from removing the smearing and −0.033 from the dipolar fields between the atoms (without a sample's shape). Half the change in each element's spin–orbit energy is Mn +0.182, Cu −0.008, Zn +0.009, C +0.001. That splits what two elements cause together equally between them, and would add up to the first part if second order were exact.", "Orbital moments are means over a site's atoms, projected on orthogonalised (Löwdin) atomic orbitals, in second variation, and positive where parallel to the atom's spin.", "The dipolar part is summed over the spin density of the run without spin–orbit coupling. It leaves out each atom's field on itself, taking an atom to be all the points that lie nearest to it. With touching spheres as the atoms, it would be −0.028 meV per magnetic atom, in place of −0.033.", "In its projected form, r²SCAN sees the spin density only along the direction that is being tested, so a tilt of the spins away from that direction has no exchange field.", "The finest k-mesh has 4,056 points. The directions' energies are summed on it by tetrahedra, which have no smearing but converge more slowly with the k-mesh. The density, the spin and orbital moments and the elements' shares have a Gaussian smearing of 0.1 eV. The PAW data and the cutoff, of 528 eV, are the defaults of the DFT code.", "The remaining notes are on the crystal's structure and ground state.", "The magnetic order is undecided, since the lowest states are too close to rank with confidence."]}, "run_times": {"this_property": ["r²SCAN single point (8 atoms, 507 k-points, spin-polarised): 34 s on 4 vCPUs (Intel Xeon).", "NumPy and SciPy, dipolar sum over the spin density: 6 s on 4 vCPUs (Intel Xeon).", "r²SCAN single point with force-theorem magnetic anisotropy, continued from the converged state (8 atoms, 507 k-points, 4,056-point k-mesh for the non-self-consistent bands, spin-polarised): 4.4 min on 4 vCPUs (Intel Xeon).", "Together these used 20 vCPU-minutes."]}}